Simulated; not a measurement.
{"formula": "C8H2CdCl2O4", "space_group": "P2_1/c", "property": "refractive index and optical absorption", "method": {"name": "r²SCAN+rVV10 by independent particles, moved to HSE06's gap, without excitons, local fields, phonons or spin–orbit coupling", "program": "dft", "known_error": "In our tests on 54 crystals with direct gaps over 1.2 eV, it missed the refractive index measured below the gap by 3% on average, while Abbe numbers were about a quarter too high, and absorption near the edge was often only half the measured."}, "notes": ["Local fields would lower the index and the absorption most for light polarised perpendicular to its layers. In our tests on four layered semiconductors, that index less the one within the layers was 0.2 to 0.6 too high, so a large birefringence may be half the real one, and a small one many times too small or of the wrong sign.", "The onsets share the error of HSE06's gap. In our tests on 150 semiconductors to which it gave 1 to 4 eV, HSE06 missed the measured gap by 0.3 eV on average, and was up to about 1 eV too narrow in ionic ones.", "Coordinates of k are in the reciprocal axes of the conventional cell.", "The remaining notes are on the crystal's structure and ground state.", "The gap in r²SCAN+rVV10 is typically 20 to 30% too narrow, by our tests."], "values": {"refractive_index_at_long_wavelengths": 1.86, "electronic_permittivity": 3.47, "refractive_index_at_589_nm": 1.92, "refractive_index_at_589_nm_by_polarisation": {"at 16° from c": 1.64, "along b": 1.99, "at 19° from a": 2.11}, "birefringence_at_long_wavelengths": 0.414, "birefringence_at_589_nm": 0.475, "abbe_number": 18, "onset_of_direct_absorption_at_1_per_μm_eV": 3.89, "onset_above_band_gap_eV": 0.04, "onset_of_direct_absorption_at_10_per_μm_eV": 4.24, "direct_absorption_at_589_nm_per_μm": 0, "efficiency_of_an_ideal_solar_cell_0.5_μm_thick_by_direct_absorption_percent": 0.1}, "structure": {"cell": {"a": 16.416, "b": 6.953, "c": 7.534, "beta": 93.73}, "sites": [["Cd", "4e", 0.0592, 0.1176, 0.2043], ["H", "4e", 0.2204, 0.0383, 0.9387], ["H", "4e", 0.3127, 0.1023, 0.6397], ["C", "4e", 0.1025, 0.6994, 0.391], ["C", "4e", 0.1557, 0.1026, 0.5736], ["C", "4e", 0.185, 0.7441, 0.9697], ["C", "4e", 0.211, 0.5612, 0.0324], ["C", "4e", 0.2405, 0.6036, 0.4804], ["C", "4e", 0.293, 0.5365, 0.0885], ["C", "4e", 0.3214, 0.6301, 0.5395], ["C", "4e", 0.3488, 0.6861, 0.0878], ["O", "4e", 0.0625, 0.698, 0.7771], ["O", "4e", 0.0748, 0.5362, 0.4294], ["O", "4e", 0.0828, 0.1123, 0.5055], ["O", "4e", 0.1823, 0.2246, 0.6866], ["Cl", "4e", 0.3861, 0.0641, 0.0514], ["Cl", "4e", 0.449, 0.6454, 0.1564]], "relaxed_in": "r²SCAN+rVV10", "starting_structure": "a measured one from the Crystallography Open Database"}, "ground_state": {"method": "r²SCAN+rVV10", "program": "dft", "energy_above_hull_meV_per_atom": 270, "magnetic_order": "none"}, "notes_on_the_results": {"notes": ["Every transition is moved up by 0.78 eV, which makes the least direct gap 3.89 eV, as in HSE06. The band gap in HSE06 is 3.85 eV, and without phonons nothing is absorbed between the two.", "The transition across r²SCAN+rVV10's least direct gap, at the zone-boundary point k = (0.5, 0, 0), is weak: its Kane energy 2|p|²/m is 0.27 eV, as a mean over polarisations. The first transition at that point whose mean Kane energy is 1 eV or more lies 0.71 eV higher.", "Some polarisation reaches 1 per μm at 3.89 eV, and at 4.10 eV all of them do, a spread of 0.20 eV. The first polarisation lies at 35° from c and the last at 36° from a, 85° apart.", "Up to 11 eV, the mean ε₂, smoothed by 0.1 eV, has peaks of 4.1 at 4.5 eV, 4.6 at 5.2 eV and 2.5 at 7.9 eV.", "The remaining notes are on the crystal's structure and ground state.", "Its volume ends 7% smaller than in the measured structure from which it began. The calculation leaves out thermal and zero-point expansion."]}, "run_times": {"this_property": ["HSE06 single point with band energies (68 atoms, 9 k-points, bands at 8 k-points): 39 s on 32 vCPUs (AMD EPYC).", "r²SCAN+rVV10 single point with independent-particle optics (68 atoms, 24 k-points, 12-point k-mesh for the optics, 373 bands, k·p interpolation between the k-points): 59 s on 16 vCPUs (AMD EPYC).", "r²SCAN+rVV10 single point with independent-particle optics (68 atoms, 24 k-points, 1 k-point for the optics, 102 empty bands): 52 s on 16 vCPUs (AMD EPYC).", "Together these used 50 vCPU-minutes."]}}